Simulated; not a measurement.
{"formula": "Sr3Ag2Ga7", "space_group": "R-3m", "property": "Bader charges", "method": {"name": "r²SCAN, with Bader's analysis of the density", "program": "our DFT code", "known_error": "In our tests on over 100 crystals, our DFT code's and VASP's mean charges of an element differed by 0.01 e in the median, and by about 0.3 e at most, in perchlorates, where our DFT code's match a calculation with all the electrons."}, "notes": ["Sites are numbered by element in the order of the structure's list, and are given only where an element's atoms differ by 0.05 e or more.", "A Bader charge is not an oxidation state: in a salt it's usually smaller, and in an alloy it also counts how the atoms share the space.", "Our own script averages the atoms' charges, and gives any maximum of the density on a bond between two like atoms of a non-metal or metalloid to those atoms.", "Electrons between the atoms, as in an electride, count as an atom's unless the density has a maximum there."], "values": {"mean_charges_e": {"Sr": 1.29, "Ag": -0.49, "Ga": -0.41}, "charges_of_unlike_sites_e": {"Sr1": 1.37, "Sr2": 1.26, "Ga1": -0.52, "Ga2": -0.4}, "mean_basin_volumes_Å3": {"Sr": 19.3, "Ag": 21.5, "Ga": 22.2}}, "structure": {"cell": {"a": 5.719, "c": 27.183}, "sites": [["Sr", "3a", 0, 0, 0], ["Sr", "6c", 0, 0, 0.1422], ["Ag", "6c", 0, 0, 0.3376], ["Ga", "3b", 0, 0, 0.5], ["Ga", "18h", 0.1609, 0.8391, 0.2518]], "relaxed_in": "r²SCAN", "starting_structure": "a calculated one from the Alexandria database"}, "ground_state": {"method": "r²SCAN", "program": "our DFT code", "energy_above_hull_meV_per_atom": 104, "magnetic_order": "none"}, "run_times": {"this_property": ["Our DFT code, r²SCAN single point with Bader charges (12 atoms, 392 k-points): 28 s on 4 vCPUs (AMD EPYC)."]}}